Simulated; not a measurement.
{"formula": "LaRuGeSi2", "space_group": "I4mm", "property": "orbital make-up of the electronic states", "method": {"name": "r²SCAN, with Löwdin's projections of the states", "program": "our DFT code", "known_error": "In our tests on 61 crystals, our DFT code and VASP agreed within 0.05 eV on a centre and 1 point on a share nine times in ten, but another choice of orbitals often changes a share by 10 to 60% of itself, and typically moves a centre by 0.1 eV, or by 0.3 for an early metal's d and 0.7 for a metal's p."}, "notes": ["Our DFT code projects the states on free atoms' orbitals, made orthogonal by Löwdin's method, and our own script averages over energy, so counts and shares are approximate.", "A shell's centre is the mean energy of the middle 80% of its filled states, over all its element's atoms, and its marks are the means around their 10% and 90% points. Its count includes its share of the bonds, so a formally empty shell has one too.", "Energies are from the Fermi level, and states are counted down to −12 eV, or −17 for La 5d, Ge 4s, Ge 4p and Si 3p. A shell may have gaps between its marks, so its centre is a mean and needn't be a level. Weight in a distant band can pull a mark far out, and the centre too.", "Densities of states are of both spins, and are converged to about 5%, except beside narrow peaks and in dips. Those at the Fermi level are averaged over about 0.1 eV, so beside a steep edge they take in its tail.", "The rest of the states lies in shells that aren't named, such as most elements' outer s, or in no orbital, as between the atoms. Most metals' empty p shells aren't projected on, so their neighbours' counts and shares take in part of that weight.", "The d shell of La is wide enough to take in part of the neighbours' states, so its weight in the filled states and at the Fermi level can be too high.", "The f shell of La is empty in the free atom, so its count is mixed in from other states, and its weight in the filled states and at the Fermi level depends much on the projection."], "values": {"filled_shells": {"La 5d": {"electrons_per_atom": 2.2, "centre_eV": -2.93, "lower_mark_eV": -8.4, "upper_mark_eV": -0.6}, "La 4f": {"electrons_per_atom": 0.2, "centre_eV": -1.78, "lower_mark_eV": -5.7, "upper_mark_eV": -0.2}, "Ru 4d": {"electrons_per_atom": 7.6, "centre_eV": -2.65, "lower_mark_eV": -5.1, "upper_mark_eV": -0.9}, "Ge 4s": {"electrons_per_atom": 1.4, "centre_eV": -8.56, "lower_mark_eV": -10.9, "upper_mark_eV": -4.2}, "Ge 4p": {"electrons_per_atom": 2.7, "centre_eV": -3.29, "lower_mark_eV": -8.6, "upper_mark_eV": -0.9}, "Si 3p": {"electrons_per_atom": 2.5, "centre_eV": -3.55, "lower_mark_eV": -8.2, "upper_mark_eV": -1.0}}, "states_at_the_fermi_level_per_eV_per_atom": 0.38, "mean_states_per_eV_per_atom_in_ranges_from_the_fermi_level": {"−1.5 to 0 eV": 0.56, "−0.3 to 0 eV": 0.41, "0 to 0.3 eV": 0.32, "0 to 1.5 eV": 0.32}, "shares_at_the_fermi_level_percent": {"Ru 4d": 29, "Si 3p": 20, "La 5d": 15, "Ge 4p": 14, "La 4f": 5, "Ge 4s": 1, "the rest": 15}, "states_at_the_fermi_level_per_eV_per_atom_of_its_element": {"La 5d": 0.28, "La 4f": 0.1, "Ru 4d": 0.55, "Ge 4s": 0.024, "Ge 4p": 0.27, "Si 3p": 0.19}}, "structure": {"cell": {"a": 4.293, "c": 10.15}, "sites": [["La", "2a", 0, 0, 0], ["Ru", "2a", 0, 0, 0.3368], ["Ge", "2a", 0, 0, 0.5769], ["Si", "4b", 0, 0.5, 0.2395]], "relaxed_in": "r²SCAN", "starting_structure": "a calculated one from the Open Quantum Materials Database"}, "ground_state": {"method": "r²SCAN", "program": "our DFT code", "energy_above_hull_meV_per_atom": 44, "magnetic_order": "none"}, "notes_on_the_results": {"notes": ["Within 1.5 eV of the Fermi level the density of states, per eV and atom and averaged over about 0.1 eV, is highest (0.92) at −0.90 eV. It stays above half of that from −2.58 to −0.63 eV, which reaches beyond those 1.5 eV. Within 1.5 eV of the Fermi level it is lowest (0.29) at +1.45 eV."]}, "run_times": {"this_property": ["Our DFT code, r²SCAN single point with density of states (5 atoms, 9×9×9 k-mesh, 17×17×17 k-mesh for the density of states): 49 s on 4 vCPUs (AMD EPYC)."]}}